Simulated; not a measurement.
{"formula": "V2NiRu", "space_group": "P4/mmm", "property": "Mössbauer parameters", "of": {"nucleus": "99Ru"}, "method": {"name": "r²SCAN", "program": "dft", "known_error": "In our tests its isomer shifts missed 11 measured ones by 0.06 mm/s on average, of a range of 1.9."}, "notes": ["The parameters are for atoms at rest. Velocities are for the γ ray of 89.4 keV. The coupling is eQVzz, for the excited level's tabulated quadrupole moment Q of +231 mb (Stone, IAEA, INDC(NDS)-0833, 2021).", "The hyperfine field rests on the calculated magnetic order, leaves out its orbital and dipolar parts, which can be as large, and isn't given as a value. In our tests on two oxides, with parallel spins, it was 0.9 and 2.9 times the measured one.", "The isomer shift is against Ru metal, from the density at the nucleus by a straight line that is fitted to the measured shifts of 11 sites. Four of those are complex ions, which we calculated in salts of our own choice. We haven't compared this nucleus's calculated couplings with measured ones.", "The gradients are those of the magnetic state, whose order, uneven filling of the orbitals or slight distortion can give a site a gradient or an asymmetry that the structure's symmetry forbids."], "caution": "The crystal's structure or ground state is in some doubt; see the notes after the results.", "structure": {"cell": {"a": 3.786, "c": 3.512}, "sites": [["V", "2e", 0, 0.5, 0.5], ["Ni", "1a", 0, 0, 0], ["Ru", "1c", 0.5, 0.5, 0]], "relaxed_in": "r²SCAN", "starting_structure": "a calculated one from the Alexandria database"}, "values": {"sites": {"Ru": {"isomer_shift_mm_per_s": 0.21, "quadrupole_coupling_mm_per_s": 0.34, "Vzz_1e21_V_per_m2": 4.36, "asymmetry": 0.06, "Vzz_axis": "along c", "contact_hyperfine_field_T": null}}}, "ground_state": {"method": "r²SCAN", "program": "dft", "energy_above_hull_meV_per_atom": 107, "magnetic_order": "antiferromagnetic"}, "notes_on_the_results": {"notes": ["At Ru the calculation gives a contact hyperfine field of zero.", "By Löwdin's projections, Ru's d orbitals hold 7.43 electrons, and dxy + dx²−y² − (dxz + dyz)/2 − dz² is −0.03, with z along the axis of Vzz. These counts move charge from anions to cations, so they compare only between sites with like neighbours, and to about 0.03 electron. A positive imbalance makes Vzz more positive, but uneven p orbitals, which aren't counted, often outweigh it.", "The remaining notes are on the crystal's structure and ground state.", "DFT often gives a metal weak moments that the real one lacks, so this one's may not be real."]}, "run_times": {"this_property": ["r²SCAN single point with electric field gradients, 2 runs (16 atoms, spin-polarised): 23 s (448 k-points) and 32 s (900 k-points) on 16 vCPUs (AMD EPYC).", "r²SCAN single point (16 atoms, 1,078 k-points, spin-polarised): 89 s on 16 vCPUs (Intel Xeon).", "Together these used 38 vCPU-minutes."]}}